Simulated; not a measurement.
{"series": "The ions of RuFₙ(CO), in the gas", "what_changes": "the number of F ligands, n", "about": "These values are gathered from the members' own records, and the series may have further members that aren't given here. A pair of members is compared in the methods that have both. The methods disagree on it if two put it in opposite orders, each by more than any stated margin, and it's otherwise too close to tell if one is within that margin. Signs are counted likewise. A percentage is null where the mean size is within the margin. Agreement between methods doesn't show that they're right.", "quantities": [{"quantity": "the vertical ionisation energy, in eV", "methods_and_checks": ["Single points in PySCF, in a triple-zeta basis with diffuse functions (quadruple zeta for CCSD(T)), on ωB97X-D3(BJ) structures, with a shared spin–orbit shift and, unless the value is vertical, zero-point energy. A member may never have been made. The check that follows covers only the members that are marked as within it. On 24 measured vertical ionisation energies of transition metals' compounds (d⁰ and d¹⁰ halides and oxides, metallocenes and two carbonyls), ωB97M-V is off by a mean of 0.22 eV (2.3%), which passes the limit of 5% that was set beforehand, as do its trends."], "members": [{"member": "Ru(CO)", "ωB97M-V": 7.68, "PBE0-D3(BJ)": 7.75, "r²SCAN-D4": 7.87, "B2GP-PLYP-D3(BJ)": 7.85, "CCSD(T)": 7.7}, {"member": "RuF(CO)", "note": "In PBE0-D3(BJ), RuF(CO)⁺ at the neutral's structure slid away from the electronic state that it started in. The lowest state of RuF(CO)⁺ at the neutral's structure differs from the neutral's by more than one electron's orbital, so a spectrum's first strong band may be another's.", "ωB97M-V": 9.5, "PBE0-D3(BJ)": 9.6, "r²SCAN-D4": 9.59, "B2GP-PLYP-D3(BJ)": 9.68, "CCSD(T)": 9.58}, {"member": "RuF2(CO)", "ωB97M-V": 9.93, "PBE0-D3(BJ)": 9.86, "r²SCAN-D4": 9.65, "B2GP-PLYP-D3(BJ)": 9.9, "CCSD(T)": 9.91}], "agreement": {"margin": 0.05, "all methods": {"on_each_member's_sign": {"agree": 3, "disagree": 0}, "on_each_pair's_order": {"agree": 3, "disagree": 0}}, "PBE0-D3(BJ) against ωB97M-V": {"on_each_member's_sign": {"agree": 3, "disagree": 0}, "on_each_pair's_order": {"agree": 3, "disagree": 0}, "mean_difference": 0.0333, "mean_absolute_difference_as_percent_of_the_mean_size": 0.9, "mean_absolute_difference_in_changes_between_members_as_percent_of_their_mean_size": 7.6}, "r²SCAN-D4 against ωB97M-V": {"on_each_member's_sign": {"agree": 3, "disagree": 0}, "on_each_pair's_order": {"agree": 3, "disagree": 0}, "mean_difference": 0.0, "mean_absolute_difference_as_percent_of_the_mean_size": 2.1, "mean_absolute_difference_in_changes_between_members_as_percent_of_their_mean_size": 20.9}, "B2GP-PLYP-D3(BJ) against ωB97M-V": {"on_each_member's_sign": {"agree": 3, "disagree": 0}, "on_each_pair's_order": {"agree": 3, "disagree": 0}, "mean_difference": 0.107, "mean_absolute_difference_as_percent_of_the_mean_size": 1.4, "mean_absolute_difference_in_changes_between_members_as_percent_of_their_mean_size": 9.3}, "CCSD(T) against ωB97M-V": {"on_each_member's_sign": {"agree": 3, "disagree": 0}, "on_each_pair's_order": {"agree": 3, "disagree": 0}, "mean_difference": 0.0267, "mean_absolute_difference_as_percent_of_the_mean_size": 0.4, "mean_absolute_difference_in_changes_between_members_as_percent_of_their_mean_size": 4.4}}}, {"quantity": "the adiabatic ionisation energy, in eV", "methods_and_checks": ["Single points in PySCF, in a triple-zeta basis with diffuse functions (quadruple zeta for CCSD(T)), on ωB97X-D3(BJ) structures, with a shared spin–orbit shift and, unless the value is vertical, zero-point energy. A member may never have been made. Each ion has the lowest form that any start reached. Other isomers weren't searched for, and may lie lower. The check that follows covers only the members that are marked as within it. On 23 measured adiabatic ionisation energies of transition metals' compounds (small oxides, carbonyls, Cp compounds and three monofluorides), ωB97M-V is off by a mean of 0.22 eV (2.9%), which passes the limit of 5% that was set beforehand, as do its trends."], "members": [{"member": "Ru(CO)", "ωB97M-V": 7.4, "PBE0-D3(BJ)": 7.59, "r²SCAN-D4": 7.8, "B2GP-PLYP-D3(BJ)": 7.68, "CCSD(T)": 7.53}, {"member": "RuF(CO)", "note": "The quintet of RuF(CO)⁺ lies too close to its triplet to be sure of its spin.", "ωB97M-V": 8.57, "PBE0-D3(BJ)": 8.77, "r²SCAN-D4": 8.79, "B2GP-PLYP-D3(BJ)": 8.86, "CCSD(T)": 8.84}, {"member": "RuF2(CO)", "ωB97M-V": 9.31, "PBE0-D3(BJ)": 9.35, "r²SCAN-D4": 9.33, "B2GP-PLYP-D3(BJ)": 9.37, "CCSD(T)": 9.38}], "agreement": {"margin": 0.05, "all methods": {"on_each_member's_sign": {"agree": 3, "disagree": 0}, "on_each_pair's_order": {"agree": 3, "disagree": 0}}, "PBE0-D3(BJ) against ωB97M-V": {"on_each_member's_sign": {"agree": 3, "disagree": 0}, "on_each_pair's_order": {"agree": 3, "disagree": 0}, "mean_difference": 0.143, "mean_absolute_difference_as_percent_of_the_mean_size": 1.7, "mean_absolute_difference_in_changes_between_members_as_percent_of_their_mean_size": 8.4}, "r²SCAN-D4 against ωB97M-V": {"on_each_member's_sign": {"agree": 3, "disagree": 0}, "on_each_pair's_order": {"agree": 3, "disagree": 0}, "mean_difference": 0.213, "mean_absolute_difference_as_percent_of_the_mean_size": 2.5, "mean_absolute_difference_in_changes_between_members_as_percent_of_their_mean_size": 19.9}, "B2GP-PLYP-D3(BJ) against ωB97M-V": {"on_each_member's_sign": {"agree": 3, "disagree": 0}, "on_each_pair's_order": {"agree": 3, "disagree": 0}, "mean_difference": 0.21, "mean_absolute_difference_as_percent_of_the_mean_size": 2.5, "mean_absolute_difference_in_changes_between_members_as_percent_of_their_mean_size": 12.0}, "CCSD(T) against ωB97M-V": {"on_each_member's_sign": {"agree": 3, "disagree": 0}, "on_each_pair's_order": {"agree": 3, "disagree": 0}, "mean_difference": 0.157, "mean_absolute_difference_as_percent_of_the_mean_size": 1.9, "mean_absolute_difference_in_changes_between_members_as_percent_of_their_mean_size": 10.5}}}, {"quantity": "the adiabatic electron affinity, in eV", "methods_and_checks": ["Single points in PySCF, in a triple-zeta basis with diffuse functions (quadruple zeta for CCSD(T)), on ωB97X-D3(BJ) structures, with a shared spin–orbit shift and, unless the value is vertical, zero-point energy. A member may never have been made. Each ion has the lowest form that any start reached. Other isomers weren't searched for, and may lie lower. The check that follows covers only the members that are marked as within it. On 36 measured adiabatic electron affinities of transition metals' compounds (mostly oxides and carbonyls, with only two halides), ωB97M-V is off by a mean of 0.20 eV (9.8%), which passes the limit of 12% that was set beforehand, as do its trends."], "members": [{"member": "Ru(CO)", "note": "ωB97M-V is 0.42 eV from CCSD(T) for this value, so the main value is unsure. In the reference determinant of CCSD(T), Ru(CO)⁻ is a mixture of spins (⟨S²⟩ is 1.14, against 0.75 for a pure doublet), which makes CCSD(T) and B2GP-PLYP-D3(BJ) less sure.", "ωB97M-V": 0.92, "PBE0-D3(BJ)": 1.03, "r²SCAN-D4": 1.2, "B2GP-PLYP-D3(BJ)": 1.07, "CCSD(T)": 1.33}, {"member": "RuF(CO)", "ωB97M-V": 2.18, "PBE0-D3(BJ)": 2.23, "r²SCAN-D4": 2.34, "B2GP-PLYP-D3(BJ)": 2.47, "CCSD(T)": 2.35}, {"member": "RuF2(CO)", "ωB97M-V": 2.68, "PBE0-D3(BJ)": 2.66, "r²SCAN-D4": 2.75, "B2GP-PLYP-D3(BJ)": 3.01, "CCSD(T)": 2.91}], "agreement": {"margin": 0.05, "all methods": {"on_each_member's_sign": {"agree": 3, "disagree": 0}, "on_each_pair's_order": {"agree": 3, "disagree": 0}}, "PBE0-D3(BJ) against ωB97M-V": {"on_each_member's_sign": {"agree": 3, "disagree": 0}, "on_each_pair's_order": {"agree": 3, "disagree": 0}, "mean_difference": 0.0467, "mean_absolute_difference_as_percent_of_the_mean_size": 3.1, "mean_absolute_difference_in_changes_between_members_as_percent_of_their_mean_size": 7.4}, "r²SCAN-D4 against ωB97M-V": {"on_each_member's_sign": {"agree": 3, "disagree": 0}, "on_each_pair's_order": {"agree": 3, "disagree": 0}, "mean_difference": 0.17, "mean_absolute_difference_as_percent_of_the_mean_size": 8.8, "mean_absolute_difference_in_changes_between_members_as_percent_of_their_mean_size": 11.9}, "B2GP-PLYP-D3(BJ) against ωB97M-V": {"on_each_member's_sign": {"agree": 3, "disagree": 0}, "on_each_pair's_order": {"agree": 3, "disagree": 0}, "mean_difference": 0.257, "mean_absolute_difference_as_percent_of_the_mean_size": 13.3, "mean_absolute_difference_in_changes_between_members_as_percent_of_their_mean_size": 10.2}, "CCSD(T) against ωB97M-V": {"on_each_member's_sign": {"agree": 3, "disagree": 0}, "on_each_pair's_order": {"agree": 3, "disagree": 0}, "mean_difference": 0.27, "mean_absolute_difference_as_percent_of_the_mean_size": 14.0, "mean_absolute_difference_in_changes_between_members_as_percent_of_their_mean_size": 13.6}}}, {"quantity": "the peak of the total cross section for ionisation by electrons, in Å²", "methods_and_checks": ["The binary-encounter-Bethe (BEB) model, on PySCF's Hartree–Fock orbitals with its threshold moved to DFT's ionisation energy, or on G₀W₀'s levels from ωB97X-D3(BJ). Both have core potentials beyond Ne. On 1 measured peak cross section of a transition metal's compound, BEB on Hartree–Fock's levels is off by 0.30 Å² (2.0%), but that is too few to judge."], "members": [{"member": "Ru(CO)", "BEB on Hartree–Fock's levels": 9.43, "BEB on G₀W₀'s levels": 11.1}, {"member": "RuF(CO)", "BEB on Hartree–Fock's levels": 8.45, "BEB on G₀W₀'s levels": 10.1}, {"member": "RuF2(CO)", "BEB on Hartree–Fock's levels": 8.64, "BEB on G₀W₀'s levels": 10.7}], "agreement": {"BEB on G₀W₀'s levels against BEB on Hartree–Fock's levels": {"on_each_member's_sign": {"agree": 3, "disagree": 0}, "on_each_pair's_order": {"agree": 3, "disagree": 0}, "mean_difference": 1.79, "mean_absolute_difference_as_percent_of_the_mean_size": 20.3, "mean_absolute_difference_in_changes_between_members_as_percent_of_their_mean_size": 41.8}}}, {"quantity": "the mean static electronic polarisability, in Å³", "methods_and_checks": ["ωB97M-V without its VV10 term, in PySCF, with all electrons in x2c-TZVPPall and diffuse functions. The polarisability is the electronic part alone, from the dipole in small static fields. The check that follows covers only the members that are marked as within it. On 16 measured polarisabilities (of hydrides, halides, three metallocenes and OsO4), ωB97M-V is off by a mean of 0.31 Å³ (3.6%), which passes the limit of 6% that was set beforehand, as do its trends."], "members": [{"member": "Ru(CO)", "ωB97M-V": 8.11}, {"member": "RuF(CO)", "ωB97M-V": 7.62}, {"member": "RuF2(CO)", "ωB97M-V": 7.13}]}]}